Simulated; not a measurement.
{"material": "amorphous Zr₅₂Al₂₄Si₁₉Hf₅ oxynitride with 36% N", "family": "amorphous high-κ oxides", "design": {"base": "Zr", "second": "Hf", "second_percent": 5, "third": "Al", "third_percent": 24, "fourth": "Si", "fourth_percent": 19, "nitrogen": 36}, "nominal_atomic_percent": {"Al": 9.25, "Hf": 1.93, "N": 22.12, "O": 39.32, "Si": 7.33, "Zr": 20.05}, "method": "One cell of this glass, which learned potentials quenched from the melt and DFT then relaxed. One cell's values scatter about the glass's. Springs kept the hot anions from pairing. So fast a quench leaves more disorder than a real glass has, and the composition may really crystallise or unmix. VASP then calculated the cells in r²SCAN+rVV10 at one k-point, without spin. A learned potential proposes how the ions follow a strain or a field, and directions in which it slides are pinned. That can leave one cell's modulus a fifth too high. The moduli are Voigt's averages, an upper bound. Neighbours are counted within 1.32 times the cation's usual distance to its three nearest anions, and their means are over the cations. The mean bond length averages each kind of bond's median. The formation energy is from the elements' crystals and molecules, with no correction. The electrons' responses are plain r²SCAN's. The spectrum is of independent electrons on a finer mesh, with the empty bands raised by HSE06's shift. Tauc's line is fitted where α is 30,000 to 200,000 per cm, and no gap is given where it ends well below the cells' lowest transitions. The index is at 633 nm, from ε∞ in a finite field, with that spectrum's dispersion.", "check_against_measurements": {"summary": "Against measurements on dense films and bulk glasses of oxides and oxynitrides, this method's mean error, and its root-mean-square error in a change, were: density 1% low and 5% (45 cases); Young's modulus 18% low and 21% (29 cases); index 1% high and 3% (34 cases); dielectric constant κ 3% low and 37% (76 cases); Tauc gap 13% low and 23% (31 cases, and 1 with no value). Over amorphous materials of all sorts, they were 1% high and 2% for 50 bond lengths, and 1% high and 13% for 53 coordination numbers. No formation energy or thermal conductivity was compared.", "properties": {"density": {"bar": "met", "least_change_taken_as_resolved": "12%"}, "Young's modulus": {"bar": "missed, with an error in a change of 21% (23% among films), against a bar of 11% and 64% for predicting no change", "least_change_taken_as_resolved": "26%"}, "refractive index": {"bar": "missed, with an error in a change of 4.1% among films, against a bar of 3.5% and 19% for predicting no change", "least_change_taken_as_resolved": "7%"}, "dielectric constant κ": {"bar": "missed, with an error in a change of 37% (45% among films), against a bar of 15% and 90% for predicting no change", "least_change_taken_as_resolved": "57%"}, "Tauc gap": {"bar": "missed, with an error in a change of 23%, against a bar of 9% and 39% for predicting no change", "least_change_taken_as_resolved": "26%"}, "mean bond length": {"bar": "missed, with an error in a change of 2.7% among films, against a bar of 2% and 22% for predicting no change", "least_change_taken_as_resolved": "4%"}, "mean coordination number": {"bar": "missed, with an error in a change of 13% (15% among films), against a bar of 10% and 69% for predicting no change", "least_change_taken_as_resolved": "17%"}}}, "known_limit": "In the comparison with measurements, five of nine films with much La or Zr had a calculated κ of 1.6 to 1.8 times the measured one, though two of LaLuO₃ had a third too little. So a rise in κ that comes from adding either may not be real.", "atoms_in_the_cell": {"Al": 9, "Hf": 2, "N": 21, "O": 38, "Si": 7, "Zr": 19}, "density_g_per_cm3": 4.819, "youngs_modulus_gpa": 135.281, "mean_coordination": 5.135, "mean_bond_length_angstrom": 2.017, "formation_energy_ev_per_atom": -2.681, "bulk_modulus_gpa": 114.361, "shear_modulus_gpa": 51.917, "failures": [], "structure_from_the_learned_potential": {"cubic_cell_side_angstrom": 10.588, "positions_angstrom": {"Al": [[7.637, 6.806, 2.685], [8.001, 7.099, 7.056], [4.479, 0.665, 6.952], [5.915, 6.168, 5.169], [6.097, 4.921, 0.24], [9.871, 8.547, 1.782], [3.355, 7.449, 3.505], [7.291, 1.167, 7.88], [3.645, 2.924, 9.056]], "Hf": [[1.432, 2.448, 4.379], [0.594, 5.694, 2.099]], "N": [[1.355, 3.657, 2.556], [0.099, 3.834, 8.196], [8.462, 10.457, 5.414], [7.174, 2.776, 4.759], [5.296, 4.518, 5.925], [10.119, 2.845, 5.429], [5.479, 10.453, 3.621], [4.553, 1.751, 5.509], [7.101, 5.584, 3.896], [8.388, 8.809, 0.586], [7.244, 7.352, 8.723], [4.844, 1.516, 0.76], [4.794, 4.665, 1.678], [10.298, 4.647, 0.292], [1.2, 8.856, 6.558], [2.895, 1.347, 3.122], [0.978, 6.901, 8.968], [9.693, 7.631, 6.724], [2.41, 8.893, 4.093], [8.838, 3.521, 2.94], [4.857, 6.19, 10.131]], "O": [[1.875, 6.468, 3.457], [1.495, 0.458, 5.143], [9.637, 1.888, 10.546], [1.503, 6.343, 6.35], [4.82, 6.48, 7.442], [0.747, 7.596, 1.136], [3.858, 1.233, 8.534], [4.063, 7.375, 1.924], [8.448, 10.389, 8.274], [7.501, 4.852, 9.486], [2.592, 9.975, 0.968], [4.267, 6.681, 4.777], [5.024, 2.614, 3.142], [6.126, 10.581, 7.093], [6.761, 7.662, 5.85], [8.655, 2.385, 7.728], [7.955, 0.695, 2.222], [2.486, 3.806, 5.284], [3.741, 9.814, 6.348], [3.119, 4.312, 8.109], [0.312, 1.142, 7.417], [0.115, 10.035, 1.054], [10.377, 8.966, 3.442], [0.051, 9.565, 9.081], [10.184, 5.805, 4.171], [7.11, 6.163, 1.093], [5.584, 9.351, 0.04], [7.008, 3.334, 0.832], [7.151, 8.433, 3.182], [7.072, 1.37, 9.68], [6.198, 2.636, 7.37], [7.779, 5.329, 6.7], [9.302, 6.821, 2.074], [3.321, 8.841, 9.227], [2.39, 5.6, 0.769], [2.532, 3.043, 10.401], [5.31, 3.483, 9.602], [0.035, 1.279, 3.092]], "Si": [[2.328, 9.698, 5.608], [5.794, 2.889, 5.769], [10.21, 2.568, 7.119], [4.47, 1.235, 3.872], [6.074, 2.284, 10.563], [0.69, 7.382, 7.372], [3.975, 6.03, 1.022]], "Zr": [[6.049, 4.893, 7.892], [8.678, 1.443, 4.071], [10.234, 2.814, 1.716], [6.628, 9.609, 5.218], [6.579, 9.885, 1.901], [3.272, 5.279, 6.219], [1.356, 4.882, 9.483], [1.448, 8.645, 10.168], [6.647, 3.808, 2.892], [8.855, 4.522, 4.912], [1.497, 10.315, 2.768], [4.018, 10.545, 10.329], [3.355, 3.07, 1.754], [9.092, 3.549, 9.498], [8.433, 6.91, 10.311], [9.956, 10.006, 6.925], [0.565, 7.57, 4.702], [9.172, 10.484, 10.195], [5.171, 7.782, 9.03]]}}, "structure_relaxed_by_dft": {"cubic_cell_side_angstrom": 10.575, "positions_angstrom": {"Al": [[7.604, 6.809, 2.687], [7.984, 7.111, 7.048], [4.485, 0.649, 6.958], [5.907, 6.16, 5.189], [6.099, 4.925, 0.237], [9.847, 8.534, 1.793], [3.341, 7.416, 3.486], [7.295, 1.151, 7.863], [3.637, 2.915, 9.042]], "Hf": [[1.42, 2.445, 4.393], [0.554, 5.687, 2.121]], "N": [[1.341, 3.64, 2.553], [0.091, 3.847, 8.184], [8.425, 10.46, 5.419], [7.175, 2.791, 4.75], [5.283, 4.498, 5.921], [10.105, 2.834, 5.417], [5.478, 10.455, 3.59], [4.567, 1.716, 5.499], [7.083, 5.579, 3.899], [8.382, 8.797, 0.583], [7.25, 7.368, 8.719], [4.881, 1.479, 0.777], [4.792, 4.664, 1.654], [10.247, 4.664, 0.28], [1.208, 8.841, 6.554], [2.887, 1.351, 3.092], [0.934, 6.899, 8.975], [9.676, 7.641, 6.705], [2.414, 8.864, 4.092], [8.83, 3.534, 2.942], [4.854, 6.178, 10.089]], "O": [[1.864, 6.437, 3.461], [1.512, 0.448, 5.133], [9.665, 1.884, 10.518], [1.489, 6.325, 6.369], [4.835, 6.482, 7.397], [0.737, 7.576, 1.156], [3.85, 1.231, 8.522], [4.032, 7.369, 1.897], [8.46, 10.371, 8.257], [7.484, 4.857, 9.464], [2.594, 9.95, 0.986], [4.261, 6.655, 4.756], [4.997, 2.649, 3.152], [6.118, 10.535, 7.132], [6.753, 7.665, 5.839], [8.652, 2.379, 7.704], [7.975, 0.694, 2.187], [2.507, 3.789, 5.266], [3.766, 9.78, 6.324], [3.131, 4.316, 8.103], [0.348, 1.158, 7.405], [0.115, 10.014, 1.07], [10.354, 8.952, 3.455], [0.085, 9.581, 9.071], [10.159, 5.792, 4.184], [7.101, 6.168, 1.088], [5.586, 9.349, 0.024], [7.023, 3.339, 0.817], [7.112, 8.433, 3.179], [7.105, 1.379, 9.667], [6.198, 2.613, 7.359], [7.746, 5.341, 6.696], [9.273, 6.817, 2.093], [3.32, 8.828, 9.222], [2.379, 5.577, 0.76], [2.531, 3.01, 10.39], [5.302, 3.457, 9.594], [0.038, 1.27, 3.099]], "Si": [[2.339, 9.668, 5.604], [5.787, 2.874, 5.759], [10.208, 2.577, 7.11], [4.461, 1.244, 3.848], [6.087, 2.273, 10.555], [0.673, 7.381, 7.376], [3.966, 6.022, 0.99]], "Zr": [[6.011, 4.873, 7.894], [8.662, 1.43, 4.072], [10.217, 2.792, 1.718], [6.573, 9.603, 5.202], [6.576, 9.887, 1.866], [3.263, 5.286, 6.199], [1.347, 4.882, 9.47], [1.442, 8.63, 10.173], [6.642, 3.817, 2.887], [8.817, 4.517, 4.939], [1.5, 10.294, 2.771], [4.001, 10.536, 10.317], [3.332, 3.089, 1.762], [9.06, 3.536, 9.488], [8.443, 6.888, 10.301], [9.962, 10.02, 6.907], [0.552, 7.556, 4.703], [9.174, 10.478, 10.182], [5.188, 7.794, 8.999]]}}, "run_times": ["melt and quench on the learned potential PET-MAD-S 1.6, 6 runs (96 to 104 atoms): 3,277 to 5,181 s each on 4 vCPUs (Intel Xeon).", "r²SCAN+rVV10 relaxation in VASP, 6 runs (96 to 104 atoms): 198 to 583 s each on 16 vCPUs (AMD EPYC, Intel Xeon).", "r²SCAN response to a field in VASP, 4 runs (96 to 104 atoms): 1,049 to 1,857 s each on 16 vCPUs (AMD EPYC, Intel Xeon).", "r²SCAN+rVV10 force constants in VASP, 4 runs (96 to 104 atoms): 380 to 718 s each on 16 vCPUs (AMD EPYC).", "r²SCAN+rVV10 elastic constants in VASP, 6 runs (96 to 104 atoms): 593 to 1,120 s each on 16 vCPUs (AMD EPYC, Intel Xeon).", "HSE06 levels in VASP, 4 runs (96 to 104 atoms): 141 to 292 s each on 16 vCPUs (AMD EPYC, Intel Xeon).", "r²SCAN optical spectrum in VASP, 4 runs (96 to 104 atoms): 459 to 1,352 s each on 16 vCPUs (AMD EPYC, Intel Xeon)."]}